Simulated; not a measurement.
{"material": "amorphous As₂₃Ge₅Se₇₂", "family": "selector and phase-change alloys", "design": {"base": "Se", "second": "As", "second_percent": 23, "third": "Ge", "third_percent": 5, "fourth": null, "fourth_percent": 0}, "nominal_atomic_percent": {"As": 23.0, "Ge": 5.0, "Se": 72.0}, "method": "One cell of this glass, which learned potentials quenched from the melt and DFT then relaxed. One cell's values scatter about the glass's. The melts were cooled under a load, which was chosen to bring six trial glasses near their measured densities. So fast a quench leaves more disorder than a real glass has, and the composition may really crystallise or unmix. VASP then calculated the cells in r²SCAN+rVV10 at one k-point, without spin. A cell counts as relaxed if no force is over 0.15 eV/Å. A learned potential proposes how the ions follow a strain or a field, and directions in which it slides are pinned. That can leave one cell's modulus a fifth too high. The moduli are Voigt's averages, an upper bound. Neighbours are counted within 0.4 Å of the sum of their covalent radii but not across four-membered rings, and their means are over the atoms. The mean bond length averages each kind of bond's median. The formation energy is from the elements' crystals and molecules, whose runs had their own cutoff and k-meshes, with no correction. The electrons' responses are plain r²SCAN's. The spectrum is of independent electrons on a finer mesh, with the empty bands raised by HSE06's shift. Tauc's line is fitted where α is 100,000 to 400,000 per cm. The index is at 1550 nm, from that spectrum alone. The index leaves out the defects' absorption, below the Tauc gap or under 0.25 eV in r²SCAN. A nearly gapless cell's index can be a fifth from the others'.", "check_against_measurements": {"summary": "Against measurements on chalcogenide films and glasses, this method's mean error, and its root-mean-square error in a change, were: density 3% low and 4% (32 cases, and 1 with no value); Young's modulus 14% low and 20% (32 cases); index 7% high and 11% (18 cases); dielectric constant κ 4% high and 24% (8 cases, and 2 with no value); Tauc gap 22% low and 29% (27 cases). Over amorphous materials of all sorts, they were 1% high and 2% for 50 bond lengths, and 1% high and 13% for 53 coordination numbers. Between like materials the Tauc gap did no better than predicting no change. There were too few cases to judge dielectric constant κ. No formation energy or thermal conductivity was compared.", "properties": {"density": {"bar": "met", "least_change_taken_as_resolved": "10%"}, "Young's modulus": {"bar": "missed, with an error in a change of 20%, against a bar of 13% and 44% for predicting no change", "least_change_taken_as_resolved": "22%"}, "refractive index": {"bar": "missed, with an error in a change of 11%, against a bar of 3.5% and 22% for predicting no change", "least_change_taken_as_resolved": "13%"}, "mean bond length": {"bar": "missed, with an error in a change of 2.7% among films, against a bar of 2% and 22% for predicting no change", "least_change_taken_as_resolved": "4%"}, "mean coordination number": {"bar": "missed, with an error in a change of 13% (15% among films), against a bar of 10% and 69% for predicting no change", "least_change_taken_as_resolved": "17%"}}, "failed": {"Tauc gap, between like materials": "an error in a change of 29%, against a bar of 9% and 24% for predicting no change"}}, "atoms_in_the_cell": {"As": 22, "Ge": 5, "Se": 70}, "density_g_per_cm3": 4.352, "youngs_modulus_gpa": 14.153, "mean_coordination": 2.33, "mean_bond_length_angstrom": 2.402, "formation_energy_ev_per_atom": -0.033, "bulk_modulus_gpa": 12.517, "shear_modulus_gpa": 5.395, "failures": [], "structure_from_the_learned_potential": {"cubic_cell_side_angstrom": 14.16, "positions_angstrom": {"As": [[13.494, 13.919, 11.641], [7.599, 11.442, 1.345], [11.174, 11.092, 11.887], [13.038, 2.417, 0.427], [10.48, 5.84, 11.69], [1.53, 9.751, 0.575], [4.344, 2.072, 1.83], [2.326, 9.403, 9.498], [2.936, 5.097, 4.855], [10.976, 11.955, 2.532], [1.795, 5.266, 9.507], [12.919, 6.631, 8.121], [4.464, 6.719, 11.9], [3.666, 8.131, 6.679], [11.424, 1.132, 7.145], [12.696, 8.786, 0.498], [6.241, 1.578, 4.982], [4.975, 13.795, 7.566], [6.906, 1.867, 9.961], [8.94, 6.829, 4.787], [10.084, 9.859, 5.087], [6.739, 0.363, 13.476]], "Ge": [[9.019, 7.511, 8.228], [10.635, 5.317, 0.636], [10.525, 4.129, 3.456], [11.816, 9.891, 8.0], [1.082, 0.898, 2.859]], "Se": [[3.931, 5.436, 13.902], [7.277, 13.066, 7.41], [11.667, 13.139, 13.028], [3.127, 14.122, 2.116], [7.779, 9.831, 11.189], [2.613, 11.275, 5.452], [6.067, 14.102, 11.169], [7.956, 14.017, 5.36], [10.559, 1.224, 4.871], [9.456, 9.869, 8.365], [2.361, 2.903, 5.656], [1.654, 8.118, 3.901], [6.74, 11.42, 3.626], [6.528, 1.376, 2.59], [10.55, 13.333, 8.275], [11.429, 6.196, 2.701], [1.907, 11.604, 8.549], [1.23, 3.295, 2.714], [4.039, 5.757, 6.875], [6.499, 5.145, 9.225], [4.407, 9.033, 12.652], [9.688, 2.455, 8.057], [1.206, 1.788, 8.96], [8.688, 4.45, 4.904], [5.841, 4.846, 0.993], [3.406, 12.641, 10.057], [10.829, 2.331, 10.228], [13.75, 10.631, 1.687], [9.08, 13.276, 1.733], [0.743, 6.151, 4.857], [0.509, 0.191, 5.111], [5.903, 3.812, 11.081], [7.579, 7.52, 2.882], [9.512, 3.602, 11.633], [5.232, 1.936, 8.208], [7.791, 6.922, 10.219], [10.738, 12.19, 4.931], [12.372, 5.447, 13.217], [13.538, 5.08, 9.867], [5.691, 6.098, 2.968], [12.252, 9.01, 5.835], [7.346, 7.271, 6.553], [10.639, 5.801, 7.916], [12.264, 2.853, 4.397], [1.362, 13.912, 12.954], [2.086, 6.569, 11.559], [0.127, 9.048, 12.873], [12.795, 8.509, 9.645], [5.199, 9.662, 3.303], [8.944, 6.328, 13.494], [0.62, 3.249, 7.274], [4.436, 0.006, 5.28], [12.559, 12.096, 8.528], [1.407, 8.234, 7.599], [10.647, 9.638, 13.729], [5.753, 12.521, 0.164], [13.389, 0.262, 1.484], [4.573, 8.841, 8.819], [3.163, 10.797, 3.12], [1.141, 3.234, 0.36], [1.749, 7.537, 1.598], [6.707, 9.012, 13.131], [8.874, 11.866, 11.719], [0.455, 12.011, 4.991], [2.36, 3.162, 10.542], [4.801, 1.804, 13.634], [2.503, 12.055, 12.166], [10.268, 9.634, 2.681], [13.108, 2.062, 12.175], [9.778, 3.228, 1.381]]}}, "structure_relaxed_by_dft": {"cubic_cell_side_angstrom": 14.222, "positions_angstrom": {"As": [[13.469, 14.088, 11.693], [7.574, 11.482, 1.509], [11.207, 11.254, 11.902], [13.279, 2.51, 0.493], [10.726, 5.944, 11.701], [1.279, 9.383, 0.356], [4.393, 2.152, 1.883], [2.37, 9.452, 9.557], [3.046, 5.094, 4.992], [10.964, 12.072, 2.862], [1.799, 5.366, 9.765], [13.003, 6.659, 8.156], [4.573, 6.792, 12.054], [3.743, 8.085, 6.787], [11.625, 1.201, 7.191], [12.425, 8.781, 0.394], [6.117, 1.579, 5.068], [4.985, 13.874, 7.705], [6.907, 1.917, 9.977], [9.03, 6.686, 4.842], [10.097, 9.642, 5.106], [6.825, 0.411, 13.572]], "Ge": [[9.105, 7.524, 8.26], [10.73, 5.205, 0.586], [10.571, 4.016, 3.42], [11.945, 9.959, 7.888], [1.129, 1.018, 2.907]], "Se": [[4.086, 5.555, 14.099], [7.374, 13.428, 7.583], [11.801, 13.177, 13.194], [3.193, 0.054, 2.222], [7.744, 10.147, 11.04], [2.272, 11.148, 4.949], [6.108, 0.003, 11.288], [7.858, 14.133, 5.39], [10.885, 1.044, 4.875], [9.566, 9.893, 8.217], [2.415, 2.902, 5.772], [1.609, 7.965, 3.613], [6.498, 11.544, 3.682], [6.529, 1.374, 2.69], [10.833, 13.5, 8.44], [11.466, 6.093, 2.676], [2.073, 11.62, 8.557], [1.26, 3.422, 2.684], [4.064, 5.711, 7.078], [6.715, 5.18, 9.261], [4.56, 9.125, 12.77], [9.716, 2.347, 8.054], [1.258, 1.888, 9.212], [8.669, 4.317, 4.814], [6.015, 4.911, 1.044], [3.46, 12.642, 10.189], [10.765, 2.242, 10.254], [13.726, 10.507, 1.542], [9.152, 13.277, 1.795], [0.872, 6.204, 4.966], [0.611, 0.282, 5.139], [6.037, 3.904, 11.135], [7.672, 7.551, 2.998], [9.616, 3.779, 11.55], [5.053, 1.977, 8.425], [7.848, 7.074, 10.257], [10.371, 12.032, 5.235], [12.524, 5.364, 13.283], [13.569, 5.211, 10.012], [5.79, 6.157, 3.028], [12.397, 9.034, 5.741], [7.437, 7.133, 6.606], [10.71, 5.801, 8.008], [12.373, 2.811, 4.365], [1.381, 14.178, 12.82], [2.167, 6.676, 11.819], [13.964, 8.862, 12.76], [12.89, 8.605, 9.574], [5.038, 9.752, 3.154], [9.108, 6.32, 13.5], [0.72, 3.261, 7.447], [4.361, 14.133, 5.437], [12.738, 12.113, 8.546], [1.46, 8.279, 7.651], [10.471, 9.834, 13.686], [5.84, 12.626, 0.193], [13.525, 0.32, 1.529], [4.636, 8.789, 8.918], [3.013, 10.807, 2.653], [1.343, 3.248, 0.336], [1.137, 7.169, 1.404], [6.88, 9.195, 13.055], [8.921, 12.098, 11.592], [0.231, 12.205, 4.709], [2.343, 3.292, 10.829], [4.878, 1.824, 13.745], [2.411, 12.173, 12.243], [10.29, 9.745, 2.678], [13.053, 2.141, 12.301], [9.894, 3.094, 1.323]]}}, "run_times": ["melt and quench on a learned NEP in LAMMPS, and an anneal on PET-MAD-S 1.6, 6 runs (97 to 103 atoms): 1,225 to 1,525 s each on 4 vCPUs (AMD EPYC).", "r²SCAN+rVV10 relaxation in VASP, 6 runs (97 to 103 atoms): 519 to 1,767 s each on 16 vCPUs (AMD EPYC, Intel Xeon).", "r²SCAN response to a field in VASP, 4 runs (97 to 103 atoms): 1,014 to 1,969 s each on 16 vCPUs (AMD EPYC, Intel Xeon).", "r²SCAN+rVV10 force constants in VASP, 4 runs (97 to 103 atoms): 503 to 832 s each on 16 vCPUs (AMD EPYC, Intel Xeon).", "r²SCAN+rVV10 elastic constants in VASP, 6 runs (97 to 103 atoms): 791 to 1,409 s each on 16 vCPUs (AMD EPYC, Intel Xeon).", "HSE06 levels in VASP, 4 runs (97 to 103 atoms): 162 to 246 s each on 16 vCPUs (AMD EPYC, Intel Xeon).", "r²SCAN optical spectrum in VASP, 4 runs (97 to 103 atoms): 419 to 653 s each on 16 vCPUs (AMD EPYC, Intel Xeon)."]}